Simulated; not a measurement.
{"formula": "SrCu2Ga", "space_group": "R-3m", "property": "phonon spectrum", "method": {"name": "harmonic phonons by finite displacements in r²SCAN", "program": "The DFT code for the forces and phonopy 4.13 for the interpolation, with our own scripts for the force constants and sums", "known_error": "In our tests on crystals that r²SCAN makes metals without moments, the entropy at 298 K was typically 2% from the measured one and at worst 13% too low (13 crystals), the highest optical frequency at Γ, without any longitudinal shift, typically 4% and at worst 14% (14), and the zone's boundary wasn't tested."}, "notes": ["The force constants are from frozen waves at 8 distinct wavevectors, on a superlattice that is at least 14 Å across.", "The electrons are smeared by 0.15 eV, which weakens any anomaly that comes from the Fermi surface.", "The sums over the modes are given whether or not the crystal survives to each temperature, and leave out anharmonicity, thermal expansion and the electrons' part.", "The k-points can move a metal's low modes far: in our tests a denser mesh raised one by half in one metal, and made a large imaginary one real in another.", "An instability that the Fermi surface causes between the calculated wavevectors could be missed, as could a weak one to a uniform strain.", "The Debye temperature is that of a Debye spectrum with the same mean frequency, and can lie far from the usual one, which rests on the sound waves.", "The dispersion's lines are in the reciprocal axes of the conventional cell, and run from Γ up to the wave that doubles the primitive cell. A point with * is interpolated, which is least sure for the lowest branches, and can make a real mode imaginary.", "Wavevectors q are in the reciprocal axes of the conventional cell."], "values": {"has_imaginary_modes": false, "highest_frequency_cm-1": 250, "optical_frequencies_at_gamma_cm-1": [69, 69, 84, 138, 153, 190, 190, 223, 223], "frequencies_at_zone_boundary_cm-1": {"q = (0, 0, 3/2)": [39, 39, 52, 52, 84, 100, 114, 150, 191, 191, 225, 225], "q = (1/2, 0, 1/2)": [65, 74, 74, 107, 110, 116, 125, 146, 153, 191, 211, 249], "q = (0, 1/2, 1)": [68, 68, 83, 109, 112, 116, 125, 140, 153, 189, 214, 250]}, "dispersion_cm-1": {"(ζ, 0, 0)": {"ζ = 0": [0, 0, 0, 69, 69, 84, 138, 153, 190, 190, 223, 223], "ζ = 3/8*": [54, 69, 75, 100, 100, 115, 144, 147, 154, 168, 225, 247], "ζ = 3/4": [60, 67, 79, 84, 91, 108, 122, 155, 165, 166, 231, 239], "ζ = 9/8*": [45, 57, 60, 72, 74, 94, 117, 154, 182, 182, 228, 231], "ζ = 3/2": [68, 68, 83, 109, 112, 116, 125, 140, 153, 189, 214, 250]}, "(ζ, ζ, 0)": {"ζ = 0": [0, 0, 0, 69, 69, 84, 138, 153, 190, 190, 223, 223], "ζ = 1/6*": [40, 65, 77, 87, 91, 115, 145, 148, 155, 161, 233, 241], "ζ = 1/4": [57, 73, 83, 97, 111, 113, 132, 144, 145, 184, 230, 241], "ζ = 1/3*": [63, 77, 93, 96, 109, 121, 122, 137, 141, 204, 233, 233], "ζ = 1/2": [68, 68, 83, 109, 112, 116, 125, 140, 153, 189, 214, 250]}, "(0, 0, ζ)": {"ζ = 0": [0, 0, 0, 69, 69, 84, 138, 153, 190, 190, 223, 223], "ζ = 3/8*": [12, 12, 30, 67, 67, 86, 133, 155, 190, 190, 223, 223], "ζ = 3/4*": [24, 24, 58, 62, 62, 91, 123, 156, 190, 190, 224, 224], "ζ = 9/8*": [34, 34, 56, 56, 77, 97, 115, 153, 191, 191, 225, 225], "ζ = 3/2": [39, 39, 52, 52, 84, 100, 114, 150, 191, 191, 225, 225]}}, "density_of_states": {"bin_width_cm-1": 20, "percent_of_modes": [0, 1, 4, 17, 13, 15, 8, 15, 6, 4, 1, 10, 6]}, "mean_frequency_cm-1": 132, "mean_frequency_by_element_cm-1": {"Sr": 93, "Cu": 146, "Ga": 144}, "debye_temperature_of_the_mean_frequency_K": 254, "widest_gap_cm-1": 7, "branch_groups": [{"branches": 10, "range_cm-1": [0, 204], "kinetic_energy_percent": {"Cu": 51, "Sr": 30, "Ga": 20}}, {"branches": 2, "range_cm-1": [211, 250], "kinetic_energy_percent": {"Ga": 52, "Cu": 47}}], "zero_point_energy_meV_per_atom": 24.6, "vibrational_free_energy_meV_per_atom": {"50 K": 24, "100 K": 18, "200 K": -6, "298 K": -41, "600 K": -193, "1000 K": -455}, "vibrational_entropy_J_per_K_mol_atoms": {"50 K": 5.3, "100 K": 15.3, "200 K": 29.8, "298 K": 39.2, "600 K": 56.3, "1000 K": 68.9}, "isochoric_heat_capacity_J_per_K_mol_atoms": {"50 K": 10.1, "100 K": 18.4, "200 K": 22.9, "298 K": 24.0, "600 K": 24.7, "1000 K": 24.9}, "isochoric_specific_heat_at_298_K_J_per_g_K": 0.337, "mean_on_site_force_constant_N_per_m": {"Sr": 50, "Cu": 89, "Ga": 107}, "rms_displacement_along_one_axis_at_298_K_Å": {"Sr": 0.118, "Cu": 0.1, "Ga": 0.114}, "rms_displacement_along_one_axis_at_0_K_Å": {"Sr": 0.048, "Cu": 0.046, "Ga": 0.048}, "rms_displacement_by_axis_at_298_K_Å": {"Sr": {"c": 0.108, "perpendicular to c": 0.123}, "Cu": {"c": 0.12, "perpendicular to c": 0.088}, "Ga": {"c": 0.16, "perpendicular to c": 0.081}}}, "structure": {"cell": {"a": 4.239, "c": 15.982}, "sites": [["Sr", "3a", 0, 0, 0], ["Cu", "6c", 0, 0, 0.1882], ["Ga", "3b", 0, 0, 0.5]], "relaxed_in": "r²SCAN", "starting_structure": "a measured one from the Crystallography Open Database"}, "ground_state": {"method": "r²SCAN", "program": "dft", "energy_above_hull_meV_per_atom": 0, "magnetic_order": "none"}, "notes_on_the_results": {"notes": ["The zone's boundary is listed only where a wave doubles the cell. The softest mode there has 66% of its kinetic energy on Cu and 34% on Ga, and moves the atoms mostly perpendicular to c."]}, "run_times": {"this_property": ["r²SCAN single point (4 atoms, 2,048 k-points): 18 s on 4 vCPUs (AMD EPYC).", "r²SCAN single point, 33 runs: from 23 s (4 atoms, 2,048 k-points) to 2.4 min (16 atoms, 512 k-points) on 16 vCPUs (AMD EPYC), summing to 39 min.", "phonopy, phonon spectrum and thermal properties from given force constants (4 atoms): 2 s on 4 vCPUs (AMD EPYC).", "phonopy, phonon density of states from given force constants (4 atoms): 2 s on 4 vCPUs (AMD EPYC).", "phonopy, phonon dispersion from given force constants (4 atoms): 1 s on 4 vCPUs (AMD EPYC).", "Together these used 10 vCPU-hours."]}}